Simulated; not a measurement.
{"formula": "Ba2MgMo4O10(SeO3)4", "space_group": "P1", "property": "refractive index and optical absorption", "method": {"name": "r²SCAN+U by independent particles, moved to HSE06's gap, without excitons, local fields, phonons or spin–orbit coupling", "program": "dft", "known_error": "We have no test on magnets, and in our tests on 54 other crystals with direct gaps over 1.2 eV, it missed the refractive index measured below the gap by 3% on average."}, "notes": ["In a magnet one shift for all transitions is crude, and those within an ion's own shell, which colour many such crystals, are missing.", "The onsets share the error of HSE06's gap. In our one test on a magnet of a 4d or 5d metal HSE06's gap was about 2 eV wider than the measured one, and in 44 magnetic insulators of 3d metals it missed by 0.7 eV on average.", "Coordinates of k are in the reciprocal axes of the conventional cell.", "The remaining notes are on the crystal's structure and ground state.", "The gap in r²SCAN+U may be too narrow, but a U on Mo or W can also open a gap in a crystal that is really a metal.", "r²SCAN+U can choose the wrong magnetic order, or give one to a crystal that really has none.", "A U can give moments to a compound with one d electron that really has none, as it does the metal SrVO₃, and VO₂, whose ions really pair."], "caution": "Some of these results are doubtful; see the notes after them.", "structure": {"cell": {"a": 7.911, "b": 7.986, "c": 8.887, "alpha": 89.36, "beta": 64.52, "gamma": 90.13}, "sites": [["Ba", "1a", 0, 0, 0], ["Ba", "1a", 0.4665, 0.4899, 0.001], ["Mg", "1a", 0.8699, 0.7166, 0.7256], ["Mo", "1a", 0.1066, 0.4758, 0.7592], ["Mo", "1a", 0.3879, -0.0104, 0.2069], ["Mo", "1a", 0.5976, 0.0062, 0.7802], ["Mo", "1a", 0.8652, 0.4855, 0.1967], ["Se", "1a", 0.1344, 0.6263, 0.4011], ["Se", "1a", 0.3648, 0.1283, 0.5702], ["Se", "1a", 0.5483, 0.6333, 0.5692], ["Se", "1a", 0.9568, 0.1402, 0.4082], ["O", "1a", 0.0487, 0.41, 0.992], ["O", "1a", 0.0778, -0.0256, 0.2905], ["O", "1a", 0.1149, 0.6968, 0.7602], ["O", "1a", 0.1097, 0.5077, 0.2559], ["O", "1a", 0.1643, 0.2236, 0.7112], ["O", "1a", 0.2101, 0.4794, 0.4982], ["O", "1a", 0.2702, 0.0057, 0.4709], ["O", "1a", 0.3377, 0.7243, 0.2794], ["O", "1a", 0.3753, 0.983, 0.7098], ["O", "1a", 0.3617, 0.2006, 0.181], ["O", "1a", 0.4067, 0.4885, 0.7071], ["O", "1a", 0.408, 0.9105, 0.004], ["O", "1a", 0.5525, 0.211, 0.8304], ["O", "1a", 0.613, 0.9773, 0.1875], ["O", "1a", 0.6298, 0.725, 0.7011], ["O", "1a", 0.6607, 0.4347, 0.1852], ["O", "1a", 0.7409, 0.5147, 0.4555], ["O", "1a", 0.7531, 0.0344, 0.5304], ["O", "1a", 0.7978, 0.9324, 0.8205], ["O", "1a", 0.856, 0.4807, 0.7955], ["O", "1a", 0.8877, 0.2273, 0.2686], ["O", "1a", 0.8865, 0.6967, 0.151]], "relaxed_in": "r²SCAN+U (U = 2.7 eV on Mo)", "starting_structure": "a calculated one from the Materials Project"}, "values": {"refractive_index_at_long_wavelengths": 2.02, "electronic_permittivity": 4.07, "refractive_index_at_589_nm": 2.09, "refractive_index_at_589_nm_by_polarisation": {"at 25° from a": 2.04, "at 30° from c": 2.09, "at 34° from b": 2.14}, "birefringence_at_long_wavelengths": 0.072, "birefringence_at_589_nm": 0.095, "abbe_number": null, "onset_of_direct_absorption_at_1_per_μm_eV": 2.02, "onset_above_band_gap_eV": 0.05, "onset_of_direct_absorption_at_10_per_μm_eV": 4.37, "direct_absorption_at_589_nm_per_μm": 0.035, "efficiency_of_an_ideal_solar_cell_0.5_μm_thick_by_direct_absorption_percent": 11.9}, "ground_state": {"method": "r²SCAN+U", "program": "dft", "energy_above_hull_meV_per_atom": 84, "magnetic_order": "ferromagnetic", "kind_of_order_is_decided_in_this_method": false}, "notes_on_the_results": {"notes": ["Every transition is moved up by 0.48 eV, which makes the least direct gap 1.98 eV, as in HSE06. That is also its band gap, to within 0.02 eV.", "The transition across r²SCAN+U's least direct gap, at the zone-boundary point k = (0.5, −0.5, 0), is forbidden or nearly so: its Kane energy 2|p|²/m is under 0.01 eV. The first transition at that point whose mean Kane energy is 1 eV or more lies 2.89 eV higher.", "Some polarisation reaches 1 per μm at 1.99 eV, and each has done so by 2.65 eV. But they don't all reach it at once until 4.08 eV.", "Up to 9 eV, the mean ε₂, smoothed by 0.1 eV, has peaks of 0.36 at 2.7 eV, 4.7 at 5.4 eV and 4.3 at 8.3 eV.", "Light of 589 nm lies above the direct gap, so the index there is the real part of a complex one, which we haven't tested and which can change fast with the wavelength. The mean index rises by 0.0827 from 656 to 486 nm, for an Abbe number of 13.2, which doesn't count, since the crystal absorbs at or near those wavelengths.", "Sunlight (AM1.5G) offers 15.3 mA/cm² above the band gap of 1.97 eV, of which a film 500 nm thick on a mirror, with no reflection at its front, absorbs 7.8. With only the radiative loss of a perfect absorber with that gap, a film's efficiency would be 11.9%.", "HSE06 can hold up moments and open a false gap in a compound of a 4d or 5d metal that is really a metal, as many ruthenates and molybdates are.", "The remaining notes are on the crystal's structure and ground state.", "Another structure of this formula, one from the Materials Project in space group P1 too but with its atoms arranged differently, lies 16 meV per atom below the crystal.", "The magnetic order is undecided, since the lowest states are too close to rank with confidence."]}, "run_times": {"this_property": ["HSE06 single point with band energies, 2 runs (33 atoms, 3×3×3 k-mesh, bands at 11 k-points, spin-polarised): 3.7 to 5.4 min each on 32 vCPUs (Intel Xeon).", "PBEsol+U single point, 2 runs (33 atoms, 8 k-points, spin-polarised): 24 to 29 s each on 4 vCPUs (Intel Xeon).", "PBEsol+U search for the lowest filling of the orbitals (33 atoms, 8 k-points, spin-polarised, light settings): 4.4 min on 4 vCPUs (Intel Xeon).", "r²SCAN+U single point with independent-particle optics (33 atoms, 80 k-points, 277 bands, k·p interpolation between the k-points, spin-polarised): 6.9 min on 16 vCPUs (Intel Xeon).", "r²SCAN+U single point with independent-particle optics (33 atoms, 80 k-points, 1 k-point for the optics, 78 empty bands, spin-polarised): 7.4 min on 16 vCPUs (Intel Xeon).", "Together these used 9.0 vCPU-hours."]}}